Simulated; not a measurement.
{"step": "AlH(hfac)* → Al(hfac)* + H*", "abbreviations": {"hfac": "hexafluoroacetylacetonate, C5HO2F6"}, "face": "θ-CuAl₂(001)", "about": "Part of a network of reactions for the thermal atomic layer deposition of CuAl2 on itself. The slab was cut from the crystal at rev-vdW-DF2's lattice (a = 6.044, c = 4.870 Å), and is 7.1 Å thick, with its lowest 55% of atoms held and Al outermost. In rev-vdW-DF2 it had the lowest surface energy of 29 endings of 9 low-index faces that aren't polar, each in its smallest cell, at chemical potentials midway between those of the film's equilibria with its two neighbouring solids. In rev-vdW-DF2's tests of this slab with Cl, CO and an adatom, a finer k-mesh than the energies' moved an energy of adsorption by up to 0.07 eV (5.8%), a wider cell (where the site was the same) by 0.02 eV (1.8%), and more held layers by 0.10 eV (8.0%), where the percentages are of those energies' mean size. The film is taken to be this form of the crystal, though it may grow in another, or be amorphous.", "method": "Plane-wave PAW DFT in our DFT code. rev-vdW-DF2 made the structures and vibrations, from starts that learned potentials proposed, and r²SCAN+rVV10, optB88-vdW and RPBE are single points on those structures. optB88-vdW is close kin to rev-vdW-DF2, so their agreement shows little, and RPBE has no dispersion, so it binds large fragments too weakly. A star marks what is adsorbed. Each fragment is alone in its cell on a clean face, where a film that grows is crowded and rough. Energies are electronic, with no zero-point energy unless they say so. The slab is Al80Cu30, with its lowest 60 atoms held, in a cell of 1.83 nm² by 25 Å, with a dipole correction. Its k-mesh is 2×2 shifted for structures and 3×3 for energies, which are extrapolated from a Gaussian smearing of 0.2 eV. Each energy had a search for lower electronic states. rev-vdW-DF2's also tested for a magnet, and the other methods have spin only where it found one. Wavenumbers are with the slab held still, so by the reduced mass the stretch of a bond to one of its atoms is too low, by up to about half where that atom is much the lighter. Reactants and products are each at their lowest found, and apart, from runs that aren't among those timed here. Atoms count as bonded within 1.22 times the sum of their covalent radii plus 0.1 Å, and hollows of different stacking aren't told apart.", "search": "The learned potential PET-MAD began 18 scans and 40 guesses with the bonds half made, and refined the lowest, which it also tried at 24 other places. Another learned potential climbed from 32 copies of the lowest tops. DFT tried 3 of the lowest paths, and a lower one may exist. Moves between sites and conformers are taken to be faster than the step. One calculator jumped between all these structures, which is the likely cause of any warning on its trajectory's energy.", "known_errors": ["Against 15 barriers of small molecules on Ru, Rh, Ir and NiAl, derived from measurements (three are those of functionals that match molecular beams, one of them RPBE), the mean absolute error was 0.41 eV (46% of the mean size) in rev-vdW-DF2, 0.50 (55%) in r²SCAN+rVV10, 0.35 (39%) in optB88-vdW and 0.16 (18%) in RPBE. On average rev-vdW-DF2 put the 7 from the gas 0.56 eV (77%) too low, the 5 splittings on the surface 0.29 eV (31%) too low and the 3 recombinations 0.28 eV (22%) too high. In rev-vdW-DF2, 29 differences between them of over 0.2 eV (0.87 on average) were 58% off, and 86% had the right sign. So rev-vdW-DF2 missed our pass mark (0.2 eV and 25%, with differences under 50% off and 85% right in sign). RPBE met it. Trends between faces are barely tested. No measured case had a halogen, a precursor or a large ligand, or was on Mo or a silicide.", "In all 26 whole reactions that were checked against tabulated enthalpies (of metal halides, carbonyls and RuO₄), all four methods put the way from the gaseous precursor to the film too far uphill, by a mean 1.6 to 1.9 eV a molecule (47% to 57% of the mean size). Their spread doesn't show this error, and how it's shared among the steps is unknown.", "A random 162 steps were searched again on PET-MAD alone, about three times as hard and from another seed. In rev-vdW-DF2 its top was over 0.1 eV lower (about 14% of a typical barrier) in 24, and that much higher in 11. Only 10 of the lower ones were converged saddles that lead to the products, and those were at most 0.5 eV lower.", "As a test of the program alone, VASP made r²SCAN+rVV10 single points on the same structures for 1099 steps of smaller fragments without spin. Its barriers differed from our DFT code's by a mean 0.004 eV (0.6% of their mean size), and by at most 0.03."], "outcome": "The top is a saddle that was converged on DFT's forces, with a negative curvature along its mode. DFT relaxations from its two sides gave the structures before and after it. Those could stop at 0.05 eV/Å, so either may be a shelf and no true minimum.", "top_above_the_reactants_eV": {"rev-vdW-DF2": 1.02, "r²SCAN+rVV10": 1.17, "optB88-vdW": 1.03, "RPBE": 0.81, "range": "0.36 eV, 36% of their mean size (0.15 eV without RPBE)"}, "reaction_energy_eV": {"rev-vdW-DF2": 0.73, "r²SCAN+rVV10": 0.74, "optB88-vdW": 0.78, "RPBE": 0.79, "range": "0.06 eV, 8% of their mean size (0.05 eV without RPBE)", "signs": "agree"}, "rates": {"about": "By transition-state theory, at kT/h over the highest in free energy of the top and the two sides, with no tunnelling, diffusion or count of equivalent paths. Where two fragments meet, a constant is per site, and is to be multiplied by both coverages. The adsorbate's atoms vibrate harmonically on a rigid slab, with imaginary modes and those under 50 cm⁻¹ raised to that, which understates the entropy of what is loosely bound.", "°C": [200, 300, 400], "forward": {"rev-vdW-DF2_zero_point_change_to_the_top_eV": -0.03, "rev-vdW-DF2_prefactor_over_the_top_at_300_°C_per_s": "8.7e+12", "log10_rate_constant_per_s": {"rev-vdW-DF2": [2.4, 4.3, 5.6], "r²SCAN+rVV10": [0.8, 2.9, 4.5], "optB88-vdW": [2.3, 4.2, 5.5], "RPBE": [4.7, 6.1, 7.2], "range": [3.9, 3.2, 2.7], "range_without_RPBE": [1.6, 1.4, 1.1]}}, "backward": {"rev-vdW-DF2_zero_point_change_to_the_top_eV": 0.01, "rev-vdW-DF2_prefactor_over_the_top_at_300_°C_per_s": "4.2e+12", "log10_rate_constant_per_s": {"rev-vdW-DF2": [9.5, 10.0, 10.4], "r²SCAN+rVV10": [7.9, 8.7, 9.3], "optB88-vdW": [9.8, 10.3, 10.7], "RPBE": [12.3, 12.4, 12.4], "range": [4.4, 3.7, 3.1], "range_without_RPBE": [1.9, 1.6, 1.4]}}}, "in_rev-vdW-DF2": {"apart": {"AlH(hfac)*": "Al to 3 Al; O to 1 Al (×2); C to 1 Al", "Al(hfac)*": "Al to 4 Al and 1 Cu; O to 1 Al (×2); C to 1 Al", "H*": "H to 1 Al"}, "along_the_path": {"before": {"eV_against_the_top_on_the_structures_mesh": -0.53, "parting_Al1–H2_Å": 1.71, "bonded": "Al to 3 Al; H to 1 Al; C to 1 Al; O to 1 Al"}, "top": {"eV_against_the_top_on_the_structures_mesh": 0.0, "parting_Al1–H2_Å": 3.3, "bonded": "Al to 2 Al; H to 1 Al; C to 1 Al; O to 1 Al"}, "after": {"eV_against_the_top_on_the_structures_mesh": -0.1, "parting_Al1–H2_Å": 3.94, "bonded": "Al to 3 Al and 1 Cu; H to 1 Al; C to 1 Al; O to 1 Al"}}, "at_the_top": {"bonds_to_the_slab_Å": {"Al1–Al(s)": [2.48, 3.03], "H2–Al(s)": [1.61], "C7–Al(s)": [2.14], "O8–Al(s)": [1.99]}, "own_bonds_Å": {"Al1–O3": 1.75, "O3–C4": 1.35, "C4–C5": 1.35, "C5–C7": 1.49, "Al1–O8": 1.83, "C7–O8": 1.48, "C7–C9": 1.52, "C9–F10": 1.36, "C9–F11": 1.37, "C9–F12": 1.35, "C4–C13": 1.51, "C13–F14": 1.37, "C13–F15": 1.35, "C13–F16": 1.35}, "bader_charge_e": -2.22, "bader_charges_e": {"Al1": 1.1, "O3": -1.33, "C4": 0.57, "C5": -0.06, "C7": -0.07, "O8": -1.41, "C9": 1.69, "F10": -0.64, "F11": -0.66, "F12": -0.62, "C13": 1.73, "F14": -0.64, "F15": -0.62, "F16": -0.63}, "work_function_eV": {"clean": 4.06, "with_it": 4.69}, "largest_move_of_a_slab_atom_Å": 0.59, "wavenumbers_cm-1": "14 32 38 51 55 59 87 106 110 145 163 216 226 266 285 315 357 369 376 380 421 427 489 503 526 540 599 620 650 681 722 739 779 799 846 921 1001 1039 1063 1079 1104 1123 1168 1252 1332 1619 1701 3101", "structure_Å": "Al1 0.00 0.00 2.03; H2 2.71 -1.89 2.01; O3 -1.10 0.32 3.35; C4 -1.49 1.61 3.45; C5 -0.83 2.70 2.99; H6 -1.30 3.67 3.16; C7 0.47 2.76 2.27; O8 1.12 1.45 2.03; C9 1.42 3.59 3.13; F10 0.94 4.85 3.28; F11 2.68 3.72 2.60; F12 1.61 3.07 4.37; C13 -2.84 1.74 4.12; F14 -3.81 1.11 3.39; F15 -2.84 1.17 5.35; F16 -3.24 3.03 4.26; Al(s) 1.98 1.42 0.23; Al(s) -0.06 -1.16 -0.16; Al(s) 2.73 -1.91 0.39; Al(s) -0.09 3.54 0.35"}}, "notes": ["Whatever has over nine atoms other than H is in a wider cell than the rest. Each energy is taken against its own cell's clean slab."], "doubts": ["Some of these results are doubtful; see the notes after them."], "notes_on_the_results": {"doubts": ["On a rigid slab the saddle has no imaginary mode, so its lowest one is left out of the rates."]}, "run_times": ["a search for a fragment's poses with the learned potential PET-MAD (126 atoms): 2,017 s on 16 vCPUs (AMD EPYC).", "a search for a step's saddles with the learned potential PET-MAD (126 atoms): 2,494 s on 16 vCPUs (AMD EPYC).", "rev-vdW-DF2 search for a saddle and its ends in our DFT code, with the learned potential PET-MAD choosing the steps, 2 runs (126 atoms): 873 to 1,306 s each on 16 vCPUs (AMD EPYC).", "rev-vdW-DF2 relaxation of a slab in our DFT code (110 atoms): 31 s on 16 vCPUs (AMD EPYC).", "rev-vdW-DF2 single point on a slab in our DFT code, with a search for lower electronic states, 3 runs (110 to 126 atoms): 31 to 257 s each on 16 vCPUs (AMD EPYC).", "r²SCAN+rVV10 single point on a slab in our DFT code, with a search for lower electronic states, 2 runs (110 to 126 atoms): 165 to 319 s each on 16 vCPUs (AMD EPYC).", "optB88-vdW single point on a slab in our DFT code, with a search for lower electronic states, 2 runs (110 to 126 atoms): 66 to 123 s each on 16 vCPUs (AMD EPYC).", "RPBE single point on a slab in our DFT code, with a search for lower electronic states, 2 runs (110 to 126 atoms): 41 to 79 s each on 16 vCPUs (AMD EPYC).", "searches for saddles and their ends with a learned potential, and not DFT (126 atoms): 33 s on one shared H100.", "rev-vdW-DF2 force constants of an adsorbate by finite differences in our DFT code, 3 runs (126 atoms): 781 to 1,165 s each on 16 vCPUs (AMD EPYC)."]}